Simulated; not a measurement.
{"property": "XPS core-level shifts at a defect", "host": "Hf₀.₅Zr₀.₅O₂ in hafnia's polar orthorhombic form, with Hf and Zr in alternate (001) planes", "formula": "HfZrO4", "space_group": "Pc", "defect": "Al on a site of Hf next to Sr on a site of Hf", "symbol": "Al_Hf–Sr_Hf(-3)", "charge": -3, "series": ["Core-level shifts of Sr in Hf₀.₅Zr₀.₅O₂ in hafnia's polar orthorhombic form, with Hf and Zr in alternate (001) planes", "Core-level shifts of Al in Hf₀.₅Zr₀.₅O₂ in hafnia's polar orthorhombic form, with Hf and Zr in alternate (001) planes", "Core-level shifts of the host's atoms around a guest on a site of Hf next to Sr on a site of Hf in Hf₀.₅Zr₀.₅O₂ in hafnia's polar orthorhombic form, with Hf and Zr in alternate (001) planes"], "method": "Every value is calculated by DFT, and not measured, in the plane-wave PAW program VASP 6.6.1. The cell has 144 sites, on a lattice from r²SCAN in our DFT code, with one mean-value k-point, a cutoff of 410 eV and the PAW files Al_GW, Hf_sv_GW, O, Sr_sv and Zr_sv. The start is the lowest state of this charge in an earlier search of many sites, shapes and spins, in r²SCAN and HSE06. Its relaxation is in the meta-GGA r²SCAN, as a closed shell. That state's bonds, charges and core levels are used to choose at most three atoms, within 5.5 Å of the defect. On that structure, r²SCAN, the screened hybrid HSE06 and the GGA PBEsol give each one's binding energy as the difference of two total energies (ΔSCF), without and with a whole core hole. Its electron leaves the cell, the valence electrons relax, and the atoms and the other core electrons are held. The hole has no spin, and there is no spin–orbit coupling. Such an energy holds a constant of the PAW file, so only its shift is given, from a reference in the same supercell. Our own code aligns each cell with the perfect one by its far atoms' core levels, and takes out the potential of a charged defect's images, as Kumagai and Oba's point charges (Phys. Rev. B 89, 195205) in the crystal's calculated static permittivity. Bader charges are from critic2, with the smooth valence density summed in the whole density's basins, so they can differ from all-electron ones. The warm-ups start from neutral atoms' density, which in a charged cell draws a harmless warning from VASP's mixer (BRMIX).", "definitions": "A positive shift is to a higher binding energy. It's that between two peaks of one sample, with one Fermi level, in the limit of few defects. A defect that moves the Fermi level also moves all the peaks together, which isn't counted. A charged defect's own potential is counted, with no screening by free carriers or by a nearby defect of the other sign. The initial-state part is from the Kohn–Sham core level in the ground state, and the screening part is the rest, which is negative where the electrons screen the hole better than at the reference. The final state is the one that an SCF with a closed shell reached, and there are no satellites, widths or intensities. Few atoms lie beside a dilute defect, so a shift doesn't show that its peak could be seen. A small v is a vacancy.", "lab_check": "This method missed its lab check, whose mark was a mean miss of 25%. On 36 shifts of a host's atom with one or two known bonds changed, r²SCAN's mean miss was 0.63 eV, or 56% of the measured shifts' mean size (59% in HSE06 and 52% in PBEsol). Of the 34 that were measured at 0.3 eV or more, it gave 33 the right sign and 1 almost no shift, but it gave the smaller shift of Si–H in silicon the wrong sign. All are lines of O, C, Si, Ge or As, so no metal's line was checked, and none was measured at a lone defect in a bulk crystal. They are of the same bond at a surface, at an interface or in a film, where its strain, screening and charge differ. Our shift was too large in 13 of the 14 where our defect was charged (mostly O–H), and too small in 15 of the 22 where it was neutral. On 6 shifts between two forms of a guest, mostly in heavily doped or implanted samples, r²SCAN's mean miss was 2.55 eV (89%), with every sign right. Most of that miss is from two shifts in SiO₂ between forms of opposite charge, which it made about 2.5 times too large.", "known_error": "In our tests in r²SCAN, a cell about twice as large moved 35 shifts at 16 charged defects by a mean 0.02 eV (1.5% of their mean size) and at most 0.08, and 12 shifts at 6 neutral ones by a mean 0.04 eV (6%) and at most 0.15, at a deep defect in silicon. A cutoff of 600 eV with harder PAW files for the light elements moved 20 shifts by a mean 0.01 eV (0.7%). Like atoms' core levels in the perfect cells differ by up to 0.04 eV, and mostly by under 0.01, so a shift of under 0.1 eV means little. Searching 61 defects again, with three times the random moves, found a lower state at 7 of their 183 stable charges (4%).", "notes": ["In our tests on a few gas molecules, the frozen core of this PAW file for Al put two Al 2p shifts a mean 0.15 eV (12%) off all-electron ΔSCF's in PySCF."], "lines": [{"line": "Sr 3d", "atom": "Sr1", "which": "the defect's own Sr", "neighbours_in_r²SCAN": "8 O at 2.34 to 3.06 Å", "Bader_charge_in_r²SCAN_e": 1.58, "against": "the line of Sr_Hf(-2) in the same crystal", "shift_eV": {"r²SCAN": 0.21, "HSE06": 0.21, "PBEsol": 0.19}, "agreement_between_methods": "The three methods agree on the sign. They span 0.02 eV, or 10% of their mean size.", "parts_in_r²SCAN_eV": {"initial_state": 0.2, "screening": 0.01}, "alignment_and_images_included_in_r²SCAN_eV": -0.2, "reference_sites_in_r²SCAN": [{"neighbours": "8 O at 2.26 to 3.09 Å", "Bader_charge_e": 1.58}]}, {"line": "Al 2p", "atom": "Al2", "which": "the defect's own Al", "neighbours_in_r²SCAN": "5 O at 1.82 to 2.18 Å", "Bader_charge_in_r²SCAN_e": 2.5, "against": "the line of Al_Hf(-1) in the same crystal", "shift_eV": {"r²SCAN": -0.48, "HSE06": -0.48, "PBEsol": -0.44}, "agreement_between_methods": "The three methods agree on the sign. They span 0.04 eV, or 9% of their mean size.", "parts_in_r²SCAN_eV": {"initial_state": -0.52, "screening": 0.04}, "alignment_and_images_included_in_r²SCAN_eV": -0.3, "reference_sites_in_r²SCAN": [{"neighbours": "6 O at 1.89 to 2.12 Å", "Bader_charge_e": 2.52}]}, {"line": "O 1s", "atom": "O3", "which": "the O whose bonds the defect changes most, or one of several such, which is on or near a site of its own, 1.8 Å from the nearest part of the defect", "neighbours_in_r²SCAN": "1 Al at 1.82 Å, 1 Zr at 2.00 Å and 1 Sr at 2.36 Å", "Bader_charge_in_r²SCAN_e": -1.44, "against": "the line of O on the same kind of site in the perfect crystal", "shift_eV": {"r²SCAN": -0.85, "HSE06": -0.9, "PBEsol": -0.81}, "shift_from_the_mean_line_of_all_its_sites_eV": {"r²SCAN": -1.07, "HSE06": -1.14, "PBEsol": -1.04}, "agreement_between_methods": "The three methods agree on the sign. They span 0.09 eV, or 11% of their mean size.", "parts_in_r²SCAN_eV": {"initial_state": -1.0, "screening": 0.15}, "alignment_and_images_included_in_r²SCAN_eV": -0.52, "reference_sites_in_r²SCAN": [{"share": 0.25, "neighbours": "2 Hf at 2.12 to 2.24 Å and 2 Zr at 2.15 to 2.26 Å", "Bader_charge_e": -1.34, "shift_from_the_mean_eV": 0.21}, {"share": 0.25, "neighbours": "2 Hf at 2.13 to 2.25 Å and 2 Zr at 2.13 to 2.26 Å", "Bader_charge_e": -1.34, "shift_from_the_mean_eV": 0.23}, {"is_this_atom's": true, "share": 0.25, "neighbours": "2 Hf at 2.04 to 2.13 Å and 1 Zr at 2.17 Å", "Bader_charge_e": -1.32, "shift_from_the_mean_eV": -0.22}, {"share": 0.25, "neighbours": "2 Zr at 2.04 to 2.16 Å and 1 Hf at 2.13 Å", "Bader_charge_e": -1.32, "shift_from_the_mean_eV": -0.22}]}], "structure_in_r²SCAN": {"shape": "One Sr lies on a 7-fold site of Hf, with 8 O at 2.34 to 3.06 Å. One Al lies 0.39 Å from a 7-fold site of Hf, with 5 O at 1.82 to 2.18 Å. Those two atoms are 3.43 Å apart.", "largest_force_eV_per_Å": 0.03, "triplet_above_the_closed_shell_at_this_structure_and_k_point_eV": 4.44, "nearest_and_most_shifted_atoms": {"columns": "atom, x, y and z (Å from the defect's middle), Bader charge (e), and initial-state shift (eV; Al 2p, O 1s, Sr 3d and Zr 3d) from its own site in the perfect crystal, or for one of the defect's own atoms from its reference", "rows": ["Sr1 1.264 -1.152 -0.152 +1.58 +0.20", "Al2 -1.264 1.153 0.152 +2.50 -0.52", "O3 0.174 0.804 -0.911 -1.44 -1.00", "O4 -0.689 0.331 1.680 -1.45 -0.37", "O5 -2.137 -0.250 -0.724 -1.45 -0.56", "O6 -2.570 2.240 1.008 -1.44 -0.41", "O7 -0.046 2.724 1.044 -1.39 -0.56", "O8 -0.134 -2.424 1.224 -1.33 -0.78", "O9 3.279 -0.205 -0.971 -1.31 -0.81", "O10 1.971 -0.274 1.993 -1.31 -0.74", "O11 -0.332 -2.433 -1.483 -1.33 -0.60", "O12 2.576 -2.802 -1.502 -1.35 -0.83", "O13 2.697 -2.746 1.184 -1.33 -0.73", "O14 -2.869 2.487 -1.496 -1.32 -0.63", "O15 0.036 3.190 -1.612 -1.29 -1.19", "O16 -3.365 -0.362 1.737 -1.32 -0.31", "Zr17 -1.576 3.744 -2.683 +2.65 -0.64"]}, "references": {"Al_Hf(-1)": "One Al lies on a 7-fold site of Hf, with 6 O at 1.89 to 2.12 Å.", "Sr_Hf(-2)": "One Sr lies on a 7-fold site of Hf, with 8 O at 2.26 to 3.09 Å."}, "primitive_cell_Å": ["0.0000 5.0511 0.0000", "-0.0077 0.0000 5.0781", "5.2654 0.0000 -0.0080"], "supercell_matrix": [[-2, 1, -1], [1, -2, -1], [-1, -2, 1]], "nearest_image_Å": 12.5}, "run_times": ["r²SCAN relaxation in VASP, with core levels and a triplet's single point, 3 runs (144 atoms): 996 to 1,655 s each on 16 vCPUs (AMD EPYC, Intel Xeon).", "r²SCAN relaxation of the perfect cell in VASP, with core levels (144 atoms): 748 s on 16 vCPUs (AMD EPYC).", "r²SCAN single point in VASP, and its Bader charges in critic2, 4 runs (144 atoms): 196 to 263 s each on 16 vCPUs (AMD EPYC, Intel Xeon).", "r²SCAN single points without a core hole and with each, in VASP, from a semilocal warm-up, 4 runs (144 atoms): 310 to 1,071 s each on 16 vCPUs (AMD EPYC, Intel Xeon).", "HSE06 single point without a core hole, in VASP, from a semilocal warm-up, 4 runs (144 atoms): 956 to 1,790 s each on 16 vCPUs (AMD EPYC, Intel Xeon).", "HSE06 single point with a core hole, in VASP, from a semilocal warm-up, 9 runs (144 atoms): 953 to 1,791 s each on 16 vCPUs (AMD EPYC, Intel Xeon).", "PBEsol single points without a core hole and with each, in VASP, from a semilocal warm-up, 4 runs (144 atoms): 247 to 459 s each on 16 vCPUs (AMD EPYC).", "PBEsol single point without a core hole, in VASP, from a semilocal warm-up (144 atoms): 122 s on 16 vCPUs (AMD EPYC)."]}